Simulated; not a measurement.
{"formula": "MgP2", "space_group": "P4_32_12", "property": "point defect", "of": {"defect": "Ge on P's site", "site": ["P", "8b", 0.196, 0.7199, 0.436]}, "method": {"name": "HSE06 supercell at one k-point, with the atoms held where r²SCAN left them after a search in PBEsol, and corrected for its size", "program": "VASP 6.6.1, with our DFT code for the band gap and the permittivities, and pydefect 0.10.1 for the correction"}, "notes": ["Only the nearest neighbours are listed, so longer bonds may be left out.", "The remaining notes are on the crystal's structure and ground state.", "The gap in r²SCAN is typically 20 to 30% too narrow, by our tests."], "values": {"host_band_gap_eV": 2.15, "stable_charges": [1, 0, -1], "transition_levels": [{"charges": "+1/0", "above_valence_band_eV": 0.4, "below_conduction_band_eV": 1.76}, {"charges": "0/-1", "above_valence_band_eV": 1.15, "below_conduction_band_eV": 1.0}]}, "structure": {"cell": {"a": 5.31, "c": 19.639}, "sites": [["Mg", "8b", 0.1256, 0.3535, 0.1991], ["P", "8b", 0.0191, 0.0225, 0.6272], ["P", "8b", 0.196, 0.7199, 0.436]], "relaxed_in": "r²SCAN", "starting_structure": "a guess, made by putting other elements into another crystal's structure, and relaxing or resizing it with learned potentials"}, "ground_state": {"method": "r²SCAN", "program": "our DFT code", "energy_above_hull_meV_per_atom": 60, "magnetic_order": "none"}, "notes_on_the_results": {"notes": ["Charges from +1 to −1 were calculated, in a supercell of 96 atoms whose images lie 10.6 Å apart. There, at one mean-value k-point, away from Γ, VASP relaxed ten defect structures with PBEsol, and then, with r²SCAN, the best at each charge that the defect held. A relaxation stops, often at its first step in the second functional, once it is predicted to gain under 4 meV more in the first or 8 meV in the second, and that gain is counted. One that runs out of steps may have up to 50 meV left. The size correction (after Kumagai and Oba) uses a static permittivity of 8.1 to 8.8 by axis. Of two sites it is on the one that is lowest at a charge of −1, by 0.05 eV in PBEsol. Its other charges were started only there, and on another site its levels may differ.", "VASP then ran HSE06 on three of the defect's structures and on the perfect cell, with the atoms held. Those are the states that were stable in r²SCAN or might become so, and the hybrid hasn't tested any other charge. The valence-band top is the perfect cell's highest level, moved by r²SCAN's step from its k-point to the true top, and the gap of 2.2 eV is HSE06's by our DFT code.", "As the Fermi level rises through the gap, the defect's charge goes from +1 to 0, then −1. (+1/0) lies 0.40 eV above the valence-band top and 1.76 eV below the conduction-band bottom. (0/−1) lies 1.15 eV above the valence-band top and 1.00 eV below the conduction-band bottom.", "Counting from the valence-band top, the study from r²SCAN's energies, in the same gap, has (+1/0) at 0.43 eV; (0/−1) at 1.18 eV.", "At a charge of −1, it has 2 P at 2.34 Å and 2 Mg at 2.57 to 2.63 Å, where P had 2 P at 2.17 to 2.22 Å and 2 Mg at 2.55 to 2.60 Å. At a charge of 0, with one unpaired electron and 56% of the atoms' spin on one Ge, it has 2 P at 2.32 Å and 2 Mg at 2.70 Å, where P had 2 P at 2.17 to 2.22 Å and 2 Mg at 2.55 to 2.60 Å. At a charge of +1, it has 2 P at 2.26 to 2.30 Å and 1 Mg at 2.68 Å, where P had 2 P at 2.17 to 2.22 Å and 2 Mg at 2.55 to 2.60 Å (of which 1 Mg is now 3.03 Å away), and lies 0.4 Å off the site."], "on_the_method": {"known_error": "Only two deep acceptors' levels were checked, which were 0.06 and 0.13 eV deeper than measured."}}, "run_times": {"this_property": ["Our DFT code, r²SCAN single point (24 atoms, 18 k-points): 14 s on 4 vCPUs (AMD EPYC).", "Our DFT code, HSE06 single point with band energies (24 atoms, 18 k-points, bands at 3 k-points): 2.5 min on 16 vCPUs (Intel Xeon).", "Our DFT code, r²SCAN single point with band energies (24 atoms, 36 k-points, bands at 4 k-points): 16 s on 4 vCPUs (AMD EPYC).", "Our DFT code, r²SCAN DFPT Γ-point phonons, permittivity and Born charges with their ground state (24 atoms, 32 k-points, further k-points of its own for the field's response): 2.0 min on 16 vCPUs (AMD EPYC).", "pydefect, finite-size charge corrections, 11 runs: 2 to 4 s each on 4 vCPUs (AMD EPYC), summing to 33 s.", "Its runs, timed or not, include those on the perfect crystal, and the semilocal search for the defect's structures."]}}